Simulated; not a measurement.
{"formula": "AgCr3O8", "space_group": "C2/m", "property": "band gap", "method": {"name": "HSE06, without phonons or spin–orbit coupling", "program": "dft", "known_error": "In our tests on 44 magnetic insulators of 3d metals, HSE06 missed the measured gap, mostly an edge of absorption, by 0.7 eV on average, and was usually too wide."}, "notes": ["Whether the gap is direct is judged in the zone of the magnetic cell, which is twice as large as the crystal's primitive cell and folds its bands.", "The remaining notes are on the crystal's structure and ground state.", "r²SCAN+U can choose the wrong magnetic order, or give one to a crystal that really has none."], "values": {"band_gap_eV": 2.39, "gap_type": "direct", "least_direct_gap_eV": 2.39, "sizes_of_the_largest_moments_within_atomic_spheres_μB": {"Cr": 2.38}}, "structure": {"cell": {"a": 8.457, "b": 5.49, "c": 6.89, "beta": 92.21}, "sites": [["Ag", "2a", 0, 0, 0], ["Cr", "2c", 0, 0, 0.5], ["Cr", "4i", 0.3524, 0, 0.2784], ["O", "4i", 0.2248, 0, 0.4511], ["O", "4i", 0.261, 0, 0.0707], ["O", "8j", 0.0348, 0.2481, 0.7036]], "relaxed_in": "r²SCAN+U (U = 1 eV on Cr)", "starting_structure": "a calculated one from the Materials Project"}, "ground_state": {"method": "r²SCAN+U", "program": "dft", "energy_above_hull_meV_per_atom": 0, "band_gap_eV": 1.39, "magnetic_order": "antiferromagnetic"}, "run_times": {"this_property": ["HSE06 single point with band energies (24 atoms, 24 k-points, bands at 8 k-points, spin-polarised): 1.7 min on 16 vCPUs (AMD EPYC)."]}}